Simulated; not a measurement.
{"formula": "GaAlCl4", "space_group": "Pnna", "property": "large polarons", "method": {"name": "r²SCAN+rVV10, by Fröhlich's model and Feynman's solution of it, from the band masses, the Born charges and the vibrations at Γ, with the response to a field in r²SCAN", "program": "dft", "known_error": "In our tests on six simple semiconductors and halides, the electrons' coupling lay within 20% of the value that follows from measurements in five (listed by Devreese, arXiv:cond-mat/0004497) and was half of it in CuCl (whose measured phonon we took from memory), and holes, edges of d or f bands and compounds of Pb, Bi or Po weren't tested."}, "notes": ["Masses are in electron masses, at the polar phonons' energy from each band edge, and α is the Fröhlich coupling. The model leaves out short-range forces, which can trap a carrier whatever its α.", "Here k is in the reciprocal vectors of the cell that is given.", "The remaining notes are on the crystal's structure and ground state.", "The gap of a halide in r²SCAN+rVV10 is typically 25 to 35% too narrow, by our tests."], "structure": {"cell": {"a": 7.114, "b": 9.401, "c": 9.388}, "sites": [["Ga", "4d", 0.1673, 0.25, 0.25], ["Al", "4c", 0.25, 0, 0.6826], ["Cl", "8e", 0.0093, 0.0443, 0.8138], ["Cl", "8e", 0.1685, 0.6786, 0.9466]], "relaxed_in": "r²SCAN+rVV10", "starting_structure": "a calculated one from the Materials Project"}, "values": {"electron_frohlich_coupling": 6.86, "electron_polaron_binding_meV": null, "electron_polaron_mass_m_e": null, "hole_frohlich_coupling": 13.2, "hole_polaron_binding_meV": null, "hole_polaron_mass_m_e": null, "mean_longitudinal_polar_phonon_meV": 18}, "ground_state": {"method": "r²SCAN+rVV10", "program": "dft", "energy_above_hull_meV_per_atom": 30, "magnetic_order": "none"}, "notes_on_the_results": {"notes": ["ε∞ is 3.25 and ε₀ is 16.5, and 1/ε∞ − 1/ε₀, as a mean over directions, is 0.247. The longitudinal polar modes that screen most lie between 11 and 64 meV. One mean stands for them only roughly.", "Electrons, at a point near k = (0.5, 0.11, 0.5): the conductivity mass is 1.0, and α uses ⟨√m⟩² = 0.94. Summed over the polar modes, α is 6.86, and with a mean phonon of 18 meV the length √(ħ/2mω) is 14.8 Å. The polaron is bound by 146 meV, and its mass is 14. The polaron's binding and mass count as no value, since so strongly coupled a carrier may well trap itself and hop, which a large polaron's model doesn't describe.", "Holes, at a point near k = (0, 0.41, 0): the conductivity mass is 2.8, and α uses ⟨√m⟩² = 3.5, over 2 bands. Summed over the polar modes, α is 13.21, and with a mean phonon of 18 meV the length √(ħ/2mω) is 7.7 Å. The polaron is bound by 394 meV, and its mass is 1800. With the band's anisotropy, the coupling adds to the polaron's mass, to first order, as α = 17.63 would in a round band. The bands' mixing, which is left out, would make the polaron heavier. By direction and band, the masses run from about 1.2 to 17 or more, so one mass stands for them only roughly. The polaron's binding and mass count as no value, since so strongly coupled a carrier may well trap itself and hop, which a large polaron's model doesn't describe.", "Each band within 0.12 eV of an edge is calculated out to 0.4 Å⁻¹ from it, and interpolated smoothly between the calculated directions. The conductivity mass is from the carriers' mean squared speed in those bands, by Boltzmann's weights. Their kT is set to two fifths of the phonons' energy, so that a parabolic band's current would be carried at that energy.", "For the coupling and the range of masses, a band is taken as a parabola in each direction, which understates α and the polaron's mass where it flattens further out. Where it doesn't reach the phonons' energy, the parabola is fitted where it comes nearest to that, and is rough. In the coupling, a split-off band counts by its Boltzmann factor at 300 K, or is left out if it's over 0.04 eV away and flat in some direction. A polaron's mass is the conductivity mass times the factor that Feynman's whole solution gives for the ellipsoid that best fits its band.", "The remaining notes are on the crystal's structure and ground state.", "The crystal's relaxation began in space group P2_1/c with 24 atoms in the primitive cell, and ended within 0.03 Å of the higher symmetry of space group Pnna."]}, "run_times": {"this_property": ["r²SCAN+rVV10 finite-difference Γ-point phonons with their ground state (24 atoms, 16 k-points): 2.3 min on 16 vCPUs (AMD EPYC).", "r²SCAN DFPT permittivity and Born charges with their ground state (24 atoms, 16 k-points, further k-points of its own for the field's response): 21 s on 16 vCPUs (AMD EPYC).", "r²SCAN+rVV10 single point with band energies, 2 runs (24 atoms, 16 k-points, bands at 197 k-points): 28 to 45 s each on 16 vCPUs (AMD EPYC).", "r²SCAN+rVV10 single point with band energies, 2 runs (24 atoms, 16 k-points, bands at 1 k-point): 19 to 25 s each on 4 vCPUs (Intel Xeon).", "Together these used 65 vCPU-minutes."]}}